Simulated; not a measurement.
{"formula": "Tm2O2(CN2)", "space_group": "P-3m1", "property": "Seebeck coefficient against doping and temperature", "of": {"carriers": "holes"}, "method": {"name": "Boltzmann equation at a constant relaxation time, on HSE06's bands without spin–orbit coupling, as our own script fitted them to its levels and r²SCAN's", "program": "Our DFT code and BoltzTraP2 26.3.1", "known_error": "In our only tests with gaps over 1 eV in r²SCAN, on three oxides and TiCoSb, whose gaps reach 2.2 eV, it fell short of all 14 measured coefficients, typically by a third. Those tests were with spin–orbit coupling. Our checks add no k-points between the lines that a note describes, so a value can occasionally be off by several times what they show, above all where many bands cross near an edge, as in a supercell."}, "notes": ["Each mass is that of one parabolic band with as many holes and the same conductivity or Seebeck coefficient.", "The values without an axis are for grains of all orientations side by side.", "While one sign of carrier conducts, the coefficient depends on how the relaxation time changes with energy, and not on its length. The second set of values has scattering in proportion to the density of states, which in doped crystals missed measurements by more, nearly always falling short, and sometimes had the wrong sign.", "Doping only moves the Fermi level in the static crystal's bands, which is crude at 10²¹ per cm³. Phonon drag and polarons are left out, and whether the crystal can be so doped or so heated isn't calculated.", "The remaining notes are on the crystal's structure and ground state.", "Tm is calculated as trivalent, with its 4f electrons held in the core, so their moment and levels are left out. Its PAW file is pslibrary's, regenerated with an added f projector that was set by agreement with VASP.", "Tm's empty 4f level may really lie below the conduction band, and narrow the gap.", "The gap in r²SCAN is usually too narrow, unless a real 4f level lies inside it."], "caution": "Some of these results are doubtful; see the notes after them.", "structure": {"cell": {"a": 3.628, "c": 8.085}, "sites": [["Tm", "2d", "1/3", "2/3", 0.3242], ["C", "1a", 0, 0, 0], ["O", "2d", "1/3", "2/3", 0.6024], ["N", "2c", 0, 0, 0.1517]], "relaxed_in": "r²SCAN", "starting_structure": "a calculated one from the Materials Project"}, "values": {"net_doping_per_cm3": [1e+18, 1e+19, 1e+20, 1e+21], "seebeck_coefficient_microvolt_per_K": {"300 K": [718, 520, 321, 127], "600 K": [781, 583, 384, 188], "900 K": [820, 622, 424, 227]}, "seebeck_coefficient_with_scattering_by_density_of_states_microvolt_per_K": {"300 K": [710, 511, 313, 118], "600 K": [766, 568, 369, 171], "900 K": [797, 599, 400, 202]}, "seebeck_coefficient_by_axis_microvolt_per_K": {"a": {"300 K": [717, 519, 320, 123], "600 K": [773, 574, 376, 178], "900 K": [805, 607, 408, 210]}, "c": {"300 K": [723, 524, 327, 145], "600 K": [816, 618, 420, 228], "900 K": [868, 669, 471, 275]}}, "conductivity_over_relaxation_time_1e18_per_ohm_m_s": {"300 K": [0.011, 0.11, 1.1, 11], "600 K": [0.011, 0.11, 1.1, 11], "900 K": [0.01, 0.1, 1.0, 10]}, "conductivity_over_relaxation_time_by_axis_1e18_per_ohm_m_s": {"a": {"300 K": [0.013, 0.13, 1.3, 14], "600 K": [0.013, 0.13, 1.3, 12], "900 K": [0.012, 0.12, 1.2, 11]}, "c": {"300 K": [0.0054, 0.054, 0.54, 5.6], "600 K": [0.0063, 0.063, 0.63, 6.8], "900 K": [0.0074, 0.074, 0.74, 7.9]}}, "fermi_level_below_the_valence_band_top_eV": {"300 K": [-0.16, -0.1, -0.04, 0.05], "600 K": [-0.36, -0.24, -0.12, 0.02], "900 K": [-0.58, -0.4, -0.22, -0.02]}, "conductivity_mass_in_electron_masses": {"300 K": [2.6, 2.6, 2.6, 2.6], "600 K": [2.6, 2.6, 2.6, 2.7], "900 K": [2.7, 2.7, 2.7, 2.8]}, "seebeck_mass_in_electron_masses": {"300 K": [5.7, 5.7, 5.6, 4.8], "600 K": [4.6, 4.6, 4.6, 4.3], "900 K": [4.2, 4.2, 4.2, 4.0]}, "highest_power_factor_over_relaxation_time_1e10_W_per_m_K2_s": {"300 K": 18, "600 K": 38, "900 K": 52}, "doping_at_that_power_factor_per_cm3": {"300 K": 6e+20, "600 K": 1e+21, "900 K": 1e+21}, "seebeck_coefficient_at_that_power_factor_microvolt_per_K": {"300 K": 164, "600 K": 188, "900 K": 227}, "gap_of_these_bands_eV": 5.27}, "ground_state": {"method": "r²SCAN", "program": "our DFT code", "energy_above_hull_meV_per_atom": 0, "magnetic_order_without_4f_moments": "none"}, "notes_on_the_results": {"notes": ["The bands are r²SCAN's, corrected by a fit to HSE06's own levels at 60 k-points. Near the edges the fit misses a point that is left out of it by about 2 meV, on average.", "The bands have a gap of 5.27 eV, against a gap of 4.44 eV in r²SCAN. The 4f electrons of Tm are held in the core. That leaves out their moments, which would scatter the carriers, and their levels, which may lie in the gap and trap them.", "Within 0.3 eV of their top, the valence bands have maxima at Γ (one valley, shared by 2 bands).", "These bands leave out spin–orbit coupling, which our DFT code can't give with the PAW files that we made to hold 4f in the core. It would change the coefficient wherever it splits or moves a band's edge, and may well split the holes', which several bands share. In VASP's r²SCAN, the bands have a gap of 4.42 eV with it, and a gap of 4.45 eV without.", "The sums count the calculated bands' states within 1.2 eV of the band edges, with BoltzTraP2's limit on the Fermi function's argument (fd._FD_XMAX) set to 60. For the second set, our script finds the mean squared velocity at each energy in bins of 0.005 meV, on up to eight randomly shifted k-meshes.", "BoltzTraP2 interpolated the bands from 448 k-points that symmetry leaves distinct, and misses further points near the edges by about 2 meV. The crystal's lattice planes lie up to 8.1 Å apart, so each k-point near a band edge was put on a line of 20 across the zone, at right angles to those planes. As a check, the sums were repeated with lines of half as many, and with a Fourier series that is smoother from one line to the next, each time with other random shifts. That changes the given tables of Seebeck coefficients and conductivities by 5% or less, with a coefficient's size taken as at least 86 μV/K and at most 500.", "The highest power factor is sought among the dopings of 10¹⁷ to 10²¹ per cm³ that give the coefficient the carriers' own sign, and leave the Fermi level within 0.5 eV of the gap. At 600 and 900 K it is still rising at one of those limits.", "The remaining notes are on the crystal's structure and ground state.", "An estimate puts this formula's other structure higher. It rests on a stored DFT result in VASP's r²SCAN, shifted by a fit to the scale of our DFT code's r²SCAN. Only the shift depends on a structure that a learned potential relaxed."]}, "run_times": {"this_property": ["Our DFT code, r²SCAN single point with band energies, 3 runs (7 atoms, 144 k-points): from 6 s (bands at 12 k-points) to 11 s (bands at 123 k-points) on 4 vCPUs (AMD EPYC), summing to 27 s.", "Gaussian-process model of a hybrid's correction to the bands, 3 runs: 1 s each on 4 vCPUs, summing to 3 s.", "Our DFT code, HSE06 single point with band energies, 2 runs (7 atoms, 75 k-points, light settings): 84 s (bands at 20 k-points) and 1.8 min (bands at 28 k-points) on 16 vCPUs (AMD EPYC).", "Our DFT code, r²SCAN single point with band energies, 2 runs (7 atoms, 144 k-points): 4 s (bands at 160 k-points) and 5 s (bands at 161 k-points) on 16 vCPUs (Intel Xeon).", "BoltzTraP2, band interpolation and Boltzmann transport, 3 runs (7 atoms, 4 bands): from 17 s to 22 s (both of those: 448 irreducible k-points) on 4 vCPUs (AMD EPYC), summing to 57 s.", "BoltzTraP2, band interpolation and search for valleys (7 atoms, 4 bands, 133 irreducible k-points): 3 s on 4 vCPUs (AMD EPYC).", "Together these used 60 vCPU-minutes."]}}